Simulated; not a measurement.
{"formula": "LiNbO3", "space_group": "R3c", "property": "point defect", "of": {"defect": "Ti on Li's site"}, "method": {"name": "HSE06 supercell at one k-point, with the atoms relaxed from where r²SCAN left them after a search in PBEsol, and corrected for its size, with r²SCAN's changes of energy in a larger supercell of 190 atoms", "program": "VASP 6.6.1, with our DFT code for the band gap and the permittivities, and pydefect 0.10.1 for the correction", "known_error": "Twelve levels of V to Ni in five semiconductors, none an oxide or halide, lay 0.2 eV too near the valence band on average and up to 0.75; those tests had no larger supercell and no relaxation in the hybrid. This method failed a later check on 3d metals on a host atom's site, though it would have passed without the cases in Ge. It missed 10 of 29 measured levels, and we allowed at most a fifth. With each missed one put at a band edge, it was off by 22% of the gap on average, and a guess of mid-gap by 22%. That leaves out 16 more, which it hadn't settled or hadn't been run for. Of the 14 in hosts other than Ge it missed 1, and was off by 9%, against that guess's 22%."}, "notes": ["Charges from +3 to +1 were calculated, in a supercell of 80 atoms whose images lie 10.3 Å apart. There, at one mean-value k-point, away from Γ, VASP relaxed 13 defect structures with PBEsol, and then, with r²SCAN, the best at each charge that the defect held. A relaxation stops, often at its first step in the second functional, once it is predicted to gain under 4 meV more in the first or 8 meV in the second, and that gain is counted. One that runs out of steps may have up to 50 meV left. The size correction (after Kumagai and Oba) uses a static permittivity of 24 to 39 by axis.", "Where Ti has a partly filled d or f shell, its levels are less sure, since its starting structures and spins come from semilocal functionals, and a hybrid too can misplace such a shell.", "Each charge's spin was chosen at a k-point that splits degenerate levels, and in PBEsol unless another came close there, so a higher one may be the true one. Only the nearest neighbours are listed, so longer bonds may be left out.", "In such a compound of Nb, HSE06's gap may be too wide as well as too narrow, and the levels' depths err with it.", "The remaining notes are on the crystal's structure and ground state.", "In a wide-gap oxide of Ti, V, Nb, Ta, Mo or W, the gap in r²SCAN is typically 0 to 15% below the measured edge of absorption, by our tests."], "values": {"host_band_gap_eV": 5.12, "stable_charges": [3, 2, 1, 0], "further_charges_may_be_stable": true, "transition_levels": [{"charges": "+3/+2", "above_valence_band_eV": 3.77, "below_conduction_band_eV": 1.35}, {"charges": "+2/+1", "above_valence_band_eV": 4.38, "below_conduction_band_eV": 0.74}, {"charges": "+1/0", "above_valence_band_eV": null, "below_conduction_band_eV": null}], "capture_of_a_carrier": {"charge_before": 2, "captures": "hole", "zero_phonon_line_eV": 3.77, "relaxation_energy_eV": 1.11, "mean_phonon_energy_meV": 78, "huang_rhys_factor": 14.2, "classical_barrier_to_nonradiative_capture_eV": 1.59, "emission_peak_if_radiative_eV": 2.66, "emission_width_at_300_K_eV": 0.73}}, "structure": {"cell": {"a": 5.137, "c": 13.885}, "sites": [["Li", "6a", 0, 0, 0], ["Nb", "6a", 0, 0, 0.2178], ["O", "18b", 0.0448, 0.3436, 0.2808]], "relaxed_in": "r²SCAN", "starting_structure": "a measured one from the Crystallography Open Database"}, "ground_state": {"method": "r²SCAN", "program": "our DFT code", "energy_above_hull_meV_per_atom": 0, "magnetic_order": "none"}, "notes_on_the_results": {"notes": ["VASP then relaxed the perfect cell and three of the defect's structures in HSE06, on the same lattice. The perfect cell's atoms moved by up to 0.03 Å, which gained 0.18 eV, and the defect's structures were given the same moves beforehand. The valence-band top is the perfect cell's highest level, moved by r²SCAN's step from its k-point to the true top. The gap of 5.12 eV is HSE06's by our DFT code on r²SCAN's structure, plus the 0.09 eV by which relaxing widened it at the cell's k-point.", "With r²SCAN, VASP also relaxed the states that are stable or nearly so in a larger supercell, of 190 atoms whose images lie 13.7 Å apart, and corrected them likewise. That changed their energies by +0.01 eV at +3, −0.03 eV at +2 and +0.06 eV at +1. HSE06 wasn't run in that cell, and its energies at those charges are given the same changes.", "As the Fermi level rises through the gap, the defect's charge goes from +3 to +2, then +1, then 0. (+3/+2) lies 3.77 eV above the valence-band top and 1.35 eV below the conduction-band bottom. (+2/+1) lies 4.38 eV above the valence-band top and 0.74 eV below the conduction-band bottom. (+1/0) isn't settled: at a charge of 0, a further electron may well be held like the one before it, but this method can't show by how much. It isn't known whether the defect can turn negative.", "Counting from the valence-band top, the study from r²SCAN's energies, in HSE06's gap of 5.03 eV on r²SCAN's structure, has (+3/+2) at 3.91 eV; (+2/+1) at 4.63 eV; (+1/0) not settled.", "At a charge of +3, it has 6 O at 1.89 to 2.06 Å, where Li had 6 O at 2.07 to 2.25 Å. At a charge of +2, with one unpaired electron and 84% of the atoms' spin on one Ti, it has 6 O at 1.99 to 2.09 Å, where Li had 6 O at 2.07 to 2.25 Å. At a charge of +1, with two unpaired electrons and 51% of the atoms' spin on one Ti and one Nb, it has 6 O at 1.96 to 2.09 Å, where Li had 6 O at 2.07 to 2.25 Å.", "The defect's own relaxation in HSE06 gained 0.05 eV at +3, 0.06 eV at +2 and 0.06 eV at +1.", "At a charge of +2 the defect can capture a hole from the valence-band top, which frees 3.77 eV. The atoms then move, by 1.5 amu^½ Å in mass-weighted distance, and give 1.11 eV to phonons, so the emission peaks at 2.66 eV. Of that relaxation, 0.46 eV is the correction for the cell's size, mostly for the ions' polarisation beyond it. The motion and its forces are only those within the cell. By the forces that set off that motion, the phonons' mean energy is 78 meV, and so the Huang–Rhys factor is 14. That makes the band 0.69 eV wide at half its height in the cold, and 0.73 eV at 300 K. The two states' parabolas cross 1.6 eV up, which is the classical barrier to capture without light. Any error in HSE06's gap passes into these energies. Stiff modes rule the phonons' mean energy, so the Huang–Rhys factor is a lower bound. This isn't the light of a transition within Ti's own d or f shells, which wasn't calculated. In our one test, HSE06 put the emission of C in GaN 0.6 eV too low.", "The functionals r²SCAN, HSE06 and DD-RSH-CAM agree that this defect can turn positive (a donor level), and that it is stable at a charge of +3, +2, +1 and 0. A level counts here however deep it is, and needn't dope the crystal. Further charges may be stable in each. Of the levels that can be compared, (+3/+2) differs most: r²SCAN, HSE06 and DD-RSH-CAM put it 78%, 74% and 64% of the way up their gaps, and differ by 14% of the gap. Levels that aren't settled in r²SCAN, HSE06 or DD-RSH-CAM are left out of this comparison, and the functionals may differ more on those. These results aren't independent: each hybrid starts from r²SCAN's structures and spins and tries no other charge, and r²SCAN takes HSE06's band edges.", "Across a series of dopants on Li's site in this crystal, r²SCAN, HSE06 and DD-RSH-CAM mostly agree on the trend of the levels that all three give as values. Among 10 dopants, 13 pairs of those levels have the same charges and lie at least 5% of the gap apart in some functional, and all three put 11 of these pairs in the same order. That leaves out any level that one of them doesn't settle, on which they may agree less. On whether a dopant can turn positive, negative, both or neither anywhere in the gap, they agree for 7 of the 7 whose stable charges all three give."]}, "run_times": {"this_property": ["Our DFT code, r²SCAN single point (10 atoms, 108 k-points): 6 s on 4 vCPUs (AMD EPYC).", "Our DFT code, HSE06 single point with band energies (10 atoms, 4×4×4 k-mesh, bands at 5 k-points): 23 s on 16 vCPUs (AMD EPYC).", "Our DFT code, r²SCAN single point with band energies (10 atoms, 6×6×6 k-mesh, bands at 4 k-points): 8 s on 4 vCPUs (AMD EPYC).", "Our DFT code, r²SCAN DFPT Γ-point phonons, permittivity and Born charges with their ground state (10 atoms, 108 k-points, further k-points of its own for the field's response): 26 s on 4 vCPUs (AMD EPYC 9R45).", "pydefect, finite-size charge corrections, 24 runs: 2 to 3 s each on 4 vCPUs, summing to 52 s.", "Its runs, timed or not, include those on the perfect crystal, and the semilocal search for the defect's structures."]}}